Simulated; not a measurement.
{"formula": "Cs2Al2Si3O10", "space_group": "Fdd2", "property": "Bader charges", "method": {"name": "r²SCAN, with Bader's analysis of the density", "program": "our DFT code", "known_error": "In our tests on over 100 crystals, our DFT code's and VASP's mean charges of an element differed by 0.01 e in the median, and by about 0.3 e at most, in perchlorates, where our DFT code's match a calculation with all the electrons."}, "notes": ["A Bader charge is not an oxidation state: in a salt it's usually smaller, and in an alloy it also counts how the atoms share the space.", "Our own script averages the atoms' charges, and gives any maximum of the density on a bond between two like atoms of a non-metal or metalloid to those atoms.", "The remaining notes are on the crystal's structure and ground state.", "The gap in r²SCAN is typically 20 to 30% too narrow, by our tests."], "structure": {"cell": {"a": 17.916, "b": 19.001, "c": 6.565}, "sites": [["Cs", "16b", 0.0447, 0.1932, 0], ["Al", "16b", 0.0442, 0.0892, 0.494], ["Si", "8a", 0, 0, 0.8777], ["Si", "16b", 0.0965, 0.4608, 0.7532], ["O", "16b", 0.0455, 0.0564, 0.7432], ["O", "16b", 0.0471, 0.4132, 0.9041], ["O", "16b", 0.0595, 0.4579, 0.5229], ["O", "16b", 0.0702, 0.1781, 0.4876], ["O", "16b", 0.1027, 0.0414, 0.3305]], "relaxed_in": "r²SCAN", "starting_structure": "a calculated one from the Materials Project"}, "values": {"mean_charges_e": {"Cs": 0.91, "Al": 2.58, "Si": 3.33, "O": -1.7}, "mean_basin_volumes_Å3": {"Cs": 37.2, "Al": 3.5, "Si": 2.7, "O": 18.2}}, "ground_state": {"method": "r²SCAN", "program": "our DFT code", "energy_above_hull_meV_per_atom": 13, "magnetic_order": "none"}, "notes_on_the_results": {"notes": ["The basins leave out 3% of the cell, where the density is under 0.001 electrons per bohr³."]}, "run_times": {"this_property": ["Our DFT code, r²SCAN single point with Bader charges (34 atoms, 81 k-points): 23 s on 16 vCPUs (AMD EPYC)."]}}